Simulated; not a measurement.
{"formula": "TiO2", "space_group": "I4_1/amd", "property": "point defect", "of": {"defect": "interstitial Al"}, "method": {"name": "r²SCAN supercell at one k-point, searched from several starting structures in PBEsol, relaxed in VASP, given its energies by single points in our DFT code, corrected for its size, and set against HSE06's band edges, with VASP's changes of energy in a larger supercell of 144 atoms", "program": "VASP 6.6.1 for the supercells' structures, with our DFT code for their energies, our DFT code for the band edges and the permittivity, and pydefect 0.10.1 for the correction", "known_error": "This sort of defect wasn't checked systematically, but donors' levels deeper than 0.1 eV were 0.4 eV from measured ones on average, and anion vacancies' 0.6 eV; formation energies were 0.5 eV off for Schottky and Frenkel pairs, nearly all in halides, and a like calculation of neutral oxygen vacancies was 0.8 eV off; those tests had no larger supercell. All those tests but the oxygen vacancies' had VASP's energies for the supercells, and not our DFT code's. The cells weren't relaxed again in our DFT code, which would usually change the energies only slightly."}, "notes": ["Charges from +3 to +1 were calculated, in a supercell of 72 atoms whose images lie 9.6 Å apart. There, at one mean-value k-point, away from Γ, VASP relaxed eight defect structures with PBEsol, and then, with r²SCAN, the best at each charge that the defect held. A relaxation stops, often at its first step in the second functional, once it is predicted to gain under 4 meV more in the first or 8 meV in the second, and that gain is counted. One that runs out of steps may have up to 50 meV left. The size correction (after Kumagai and Oba) uses a static permittivity of 27 to 57 by axis.", "Only its likeliest places were calculated, so a lower one may have been missed. Only the nearest neighbours are listed, so longer bonds may be left out. In such a compound of Ti, HSE06's gap may be too wide as well as too narrow, and the levels' depths err with it. The edges' error also passes into the formation energies of charged states, and of those with a shallow or localised carrier.", "The remaining notes are on the crystal's structure and ground state.", "The gap in r²SCAN is typically 20 to 30% too narrow, by our tests."], "caution": "Some of these results are doubtful; see the notes after them.", "values": {"host_band_gap_eV": 3.64, "stable_charges": [3, 2, 1, 0], "further_charges_may_be_stable": true, "transition_levels": [{"charges": "+3/+2", "above_valence_band_eV": 3.6, "below_conduction_band_eV": 0.04, "kind": "shallow donor"}, {"charges": "+2/+1", "above_valence_band_eV": 3.62, "below_conduction_band_eV": 0.02, "kind": "shallow donor"}, {"charges": "+1/0", "above_valence_band_eV": 3.63, "below_conduction_band_eV": 0.0, "kind": "shallow donor"}], "formation_energy_with_fermi_level_at_valence_band_top_eV": {"+3": -10.12, "+2": -6.52, "+1": -2.9, "0": 0.73}, "formation_energy_with_fermi_level_in_mid_gap_eV": -4.66, "growth_for_these_energies": {"favours_the_defect": "most", "chemical_potentials_from_elements_at_0_K_eV": {"Al": -2.27}, "in_equilibrium_with": ["solid Al₂O₃ from the Materials Project", "solid Ti₅O₉"]}}, "structure": {"origin_choice": 2, "cell": {"a": 3.778, "c": 9.583}, "sites": [["Ti", "4a", 0, 0.75, 0.125], ["O", "8e", 0, 0.25, 0.0823]], "relaxed_in": "r²SCAN", "starting_structure": "a measured one from the Crystallography Open Database"}, "ground_state": {"method": "r²SCAN", "program": "our DFT code", "energy_above_hull_meV_per_atom": 0, "magnetic_order": "none"}, "notes_on_the_results": {"notes": ["Aligned by the mean electrostatic potential, HSE06's valence-band top lies 0.63 eV below r²SCAN's, and its conduction-band bottom 0.49 eV above r²SCAN's, whose gap is 2.51 eV with the supercell's settings. Unless it is said below, a deep level stays put while those edges move, so its depth changes by that edge's shift.", "The formation energies and levels are from single points in our DFT code with r²SCAN, at the same k-point, on the structures that VASP relaxed: the perfect cell's and the defect's at a charge of +3. The elements' energies are our DFT code's too, as the chemical potentials are. The structures, the spins, the orbitals that decide which states count, the band masses and the changes in the larger supercell are VASP's. So are r²SCAN's own gap and band edges above.", "With r²SCAN, VASP also relaxed the states that are stable or nearly so in a larger supercell, of 144 atoms whose images lie 12.2 Å apart, and corrected them likewise. That changed their energies by +0.06 eV at +3. The results include those changes, while the structures and any other state's energy are the first cell's. Counting from the valence-band top, the first cell alone gave (+3/+2) shallow, about 0.039 eV from the conduction-band bottom by a hydrogen-like model; (+2/+1) shallow, about 0.017 eV from the conduction-band bottom by a hydrogen-like model; (+1/0) shallow, under 0.01 eV from the conduction-band bottom by a hydrogen-like model.", "The level (+3/+2) is shallow: no deeper state of its electron was found by a search that began in PBEsol, and a hydrogen-like model with a calculated band mass of 0.63 free-electron masses binds it by roughly 0.039 eV. The level (+2/+1) is shallow: no deeper state of its electron was found by a search that began in PBEsol, and a hydrogen-like model with a calculated band mass of 0.63 free-electron masses binds it by roughly 0.017 eV. The level (+1/0) is shallow: no supercell had that charge, and a hydrogen-like model with a calculated band mass of 0.63 free-electron masses binds it by under 0.01 eV.", "At a charge of +3, it has 5 O at 1.81 to 1.85 Å.", "From its element at 0 K, whatever else that would form, it costs 2.27 eV less.", "No run was made at a charge of 0, so a deeper state there isn't ruled out. No run was made at a negative charge, since the search stops where PBEsol shows no level of the defect's own for more electrons, so such a state isn't ruled out.", "O₂ is taken as no richer than at 1000 K and 1 bar, and all else is at 0 K. With the Fermi level less than 3.37 eV above the valence-band top its energy is below zero, so it would form until it had pushed the Fermi level back."]}, "run_times": {"this_property": ["Our DFT code, r²SCAN single point, 3 runs: from 3 s (6 atoms, 147 k-points) to 36 s (72 atoms, 1 k-point) on 4 vCPUs, summing to 70 s.", "Our DFT code, HSE06 single point with band energies (6 atoms, 147 k-points, bands at 5 k-points): 23 s on 16 vCPUs (AMD EPYC).", "Our DFT code, r²SCAN single point with band energies (6 atoms, 243 k-points, bands at 4 k-points): 7 s on 4 vCPUs (AMD EPYC).", "Our DFT code, r²SCAN DFPT Γ-point phonons, permittivity and Born charges with their ground state (6 atoms, 200 k-points, further k-points of its own for the field's response): 23 s on 4 vCPUs (Intel Xeon).", "pydefect, finite-size charge corrections, 13 runs: 2 to 3 s each on 4 vCPUs (AMD EPYC), summing to 32 s.", "Its runs, timed or not, include those on the perfect crystal, and any on an element, but not those behind its hull of competing phases."]}}